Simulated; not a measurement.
{"material": "amorphous Ba₀.₉Sc₀.₁O₁.₀₅ on 4H-SiC", "family": "amorphous insulators on GaN and silicon carbide", "design": {"channel": "4H-SiC", "host": "Ba", "guest": "Sc", "share": 0.1, "nitrogen": 0}, "what": "one periodic stack of amorphous Ba₀.₉Sc₀.₁O₁.₀₅ and 4H-SiC(0001), with two interfaces", "formula": "Ba37Sc4C120H24O55Si120", "method": "Quenched from the melt with the learned potential PET-MAD, and partly relaxed in r²SCAN with the channel's inner planes held. The barriers use this stack's line-up, HSE06 edges for the channel, and dielectric-dependent PBE0 edges for the vibrating glass. The channel is two mirrored halves, whose backs are capped with hydrogen and face each other across a gap.", "check_against_measurements": {"summary": "Barriers for holes were compared with 18 photoemission values from three groups, mostly of simple oxides on GaN. A change of insulator within one group's values was 0.63 eV off, against 1.03 eV for predicting no change, but among the metal oxides alone it was hardly better than predicting no change. Barriers for electrons failed the same check (1.6 eV off, no better than no change), and oxynitrides, the interface's own dipole and the other properties are unchecked.", "properties": {"barrier for holes": {"bar": "missed, with an error in a change of 0.63 eV, where 0.5 was allowed and predicting no change gives 1.03", "least_change_taken_as_resolved": "0.65 eV"}}, "failed": {"barrier for electrons": "an error in a change of 1.63 eV, against a bar of 0.50 and 1.60 for predicting no change"}}, "known_limit": "Against 12 measured cases on GaN and SiC, ten of this method's conduction edges were within about 0.8 eV, as often high as low. MgO's was about 3 eV too low, and that of an oxide of Al and Ti 1.5 eV too high. So a change in the barrier for electrons between insulators was no better than predicting none.", "caveats": ["By our own rule, a cell is partly crystallised if its cations' strongest Bragg peak is over half a perfect crystal's. Glassy ones have 0.15 to 0.4 of it, and some lie between.", "The hybrid's gaps of these glasses can miss those of real films by about 2 eV either way. Silica's is 9.9 eV against a measured 8.9 (Afanas'ev and Stesmans, 2000), and MgO's barriers on GaN are 2.3 eV for holes and 0.1 for electrons, against a measured 1.2 and 2.8 (Supardan and colleagues, 2019)."], "quench_ps": 13.8, "partly_crystallised": false, "strongest_bragg_peak_of_the_cations": 0.279, "barriers_ev": {"electrons": -0.405, "holes": 1.022}, "r2scan_gap_at_one_k_point_ev": 1.246, "largest_force_left_ev_angstrom": 0.124, "structure_from_learned_potential": {"lattice_angstrom": [[9.228, 5.328, 0.0], [-9.228, 5.328, 0.0], [0.0, 0.0, 54.33]], "sites_fractional": [["Si", 0.0023, 0.5049, 0.5056], ["Si", 0.1614, 0.8341, 0.5049], ["Si", 0.9991, 0.9986, 0.5058], ["Si", 0.1644, 0.3332, 0.5064], ["Si", 0.3344, 0.6679, 0.5051], ["Si", 0.3389, 0.1665, 0.5066], ["Si", 0.4949, 0.5004, 0.5059], ["Si", 0.6671, 0.8325, 0.4949], ["Si", 0.4976, 0.0011, 0.5044], ["Si", 0.6695, 0.3364, 0.5064], ["Si", 0.8334, 0.6659, 0.5051], ["Si", 0.832, 0.1691, 0.5046], ["C", 0.1694, 0.6704, 0.4933], ["C", 0.3317, 0.9993, 0.493], ["C", 0.1677, 0.1664, 0.4949], ["C", 0.3303, 0.4995, 0.4934], ["C", 0.4998, 0.8347, 0.4924], ["C", 0.5018, 0.3365, 0.4942], ["C", 0.6645, 0.6633, 0.4928], ["C", 0.8348, 0.0018, 0.4926], ["C", 0.6649, 0.1681, 0.4932], ["C", 0.8333, 0.5007, 0.4934], ["C", 0.9959, 0.8334, 0.4926], ["C", 0.0001, 0.3344, 0.4935], ["Si", 0.1668, 0.6669, 0.4585], ["Si", 0.3329, 0.0004, 0.4584], ["Si", 0.1674, 0.1667, 0.4591], ["Si", 0.3317, 0.4989, 0.4586], ["Si", 0.4984, 0.8336, 0.4571], ["Si", 0.5, 0.3335, 0.459], ["Si", 0.6662, 0.6644, 0.4573], ["Si", 0.8351, 0.0016, 0.4573], ["Si", 0.6663, 0.168, 0.4584], ["Si", 0.8334, 0.4998, 0.4586], ["Si", 0.9998, 0.8334, 0.4582], ["Si", 0.0004, 0.3342, 0.4587], ["C", 0.1667, 0.5, 0.4466], ["C", 0.3333, 0.8333, 0.4466], ["C", 0.1667, 1.0, 0.4466], ["C", 0.3333, 0.3333, 0.4466], ["C", 0.5, 0.6667, 0.4466], ["C", 0.5, 0.1667, 0.4466], ["C", 0.6667, 0.5, 0.4466], ["C", 0.8333, 0.8333, 0.4466], ["C", 0.6667, 1.0, 0.4466], ["C", 0.8333, 0.3333, 0.4466], ["C", 0.0, 0.6667, 0.4466], ["C", 0.0, 0.1667, 0.4466], ["Si", 0.1667, 0.5, 0.4117], ["Si", 0.3333, 0.8333, 0.4117], ["Si", 0.1667, 1.0, 0.4117], ["Si", 0.3333, 0.3333, 0.4117], ["Si", 0.5, 0.6667, 0.4117], ["Si", 0.5, 0.1667, 0.4117], ["Si", 0.6667, 0.5, 0.4117], ["Si", 0.8333, 0.8333, 0.4117], ["Si", 0.6667, 1.0, 0.4117], ["Si", 0.8333, 0.3333, 0.4117], ["Si", 0.0, 0.6667, 0.4117], ["Si", 0.0, 0.1667, 0.4117], ["C", 0.1667, 0.6667, 0.4001], ["C", 0.3333, 0.0, 0.4001], ["C", 0.1667, 0.1667, 0.4001], ["C", 0.3333, 0.5, 0.4001], ["C", 0.5, 0.8333, 0.4001], ["C", 0.5, 0.3333, 0.4001], ["C", 0.6667, 0.6667, 0.4001], ["C", 0.8333, 0.0, 0.4001], ["C", 0.6667, 0.1667, 0.4001], ["C", 0.8333, 0.5, 0.4001], ["C", 0.0, 0.8333, 0.4001], ["C", 0.0, 0.3333, 0.4001], ["Si", 0.1667, 0.6667, 0.3654], ["Si", 0.3333, 0.0, 0.3654], ["Si", 0.1667, 0.1667, 0.3654], ["Si", 0.3333, 0.5, 0.3654], ["Si", 0.5, 0.8333, 0.3654], ["Si", 0.5, 0.3333, 0.3654], ["Si", 0.6667, 0.6667, 0.3654], ["Si", 0.8333, 0.0, 0.3654], ["Si", 0.6667, 0.1667, 0.3654], ["Si", 0.8333, 0.5, 0.3654], ["Si", 0.0, 0.8333, 0.3654], ["Si", 0.0, 0.3333, 0.3654], ["C", 1.0, 0.5, 0.3539], ["C", 0.1667, 0.8333, 0.3539], ["C", 0.0, 0.0, 0.3539], ["C", 0.1667, 0.3333, 0.3539], ["C", 0.3333, 0.6667, 0.3539], ["C", 0.3333, 0.1667, 0.3539], ["C", 0.5, 0.5, 0.3539], ["C", 0.6667, 0.8333, 0.3539], ["C", 0.5, 1.0, 0.3539], ["C", 0.6667, 0.3333, 0.3539], ["C", 0.8333, 0.6667, 0.3539], ["C", 0.8333, 0.1667, 0.3539], ["Si", 1.0, 0.5, 0.319], ["Si", 0.1667, 0.8333, 0.319], ["Si", 0.0, 0.0, 0.319], ["Si", 0.1667, 0.3333, 0.319], ["Si", 0.3333, 0.6667, 0.319], ["Si", 0.3333, 0.1667, 0.319], ["Si", 0.5, 0.5, 0.319], ["Si", 0.6667, 0.8333, 0.319], ["Si", 0.5, 1.0, 0.319], ["Si", 0.6667, 0.3333, 0.319], ["Si", 0.8333, 0.6667, 0.319], ["Si", 0.8333, 0.1667, 0.319], ["C", 0.1667, 0.6667, 0.3074], ["C", 0.3333, 0.0, 0.3074], ["C", 0.1667, 0.1667, 0.3074], ["C", 0.3333, 0.5, 0.3074], ["C", 0.5, 0.8333, 0.3074], ["C", 0.5, 0.3333, 0.3074], ["C", 0.6667, 0.6667, 0.3074], ["C", 0.8333, 0.0, 0.3074], ["C", 0.6667, 0.1667, 0.3074], ["C", 0.8333, 0.5, 0.3074], ["C", 0.0, 0.8333, 0.3074], ["C", 0.0, 0.3333, 0.3074], ["H", 0.1667, 0.6667, 0.2877], ["H", 0.3333, 0.0, 0.2877], ["H", 0.1667, 0.1667, 0.2877], ["H", 0.3333, 0.5, 0.2877], ["H", 0.5, 0.8333, 0.2877], ["H", 0.5, 0.3333, 0.2877], ["H", 0.6667, 0.6667, 0.2877], ["H", 0.8333, 0.0, 0.2877], ["H", 0.6667, 0.1667, 0.2877], ["H", 0.8333, 0.5, 0.2877], ["H", 0.0, 0.8333, 0.2877], ["H", 0.0, 0.3333, 0.2877], ["Si", 0.0012, 0.5022, 0.9977], ["Si", 0.168, 0.834, 0.9971], ["Si", 0.0069, 0.0014, 0.9995], ["Si", 0.162, 0.3335, 0.9989], ["Si", 0.3374, 0.6767, 0.9986], ["Si", 0.3334, 0.1736, 0.9984], ["Si", 0.4957, 0.5041, 0.9981], ["Si", 0.6702, 0.8342, 0.0078], ["Si", 0.5016, 0.0042, 0.0086], ["Si", 0.666, 0.3351, 0.9984], ["Si", 0.8355, 0.6689, 0.9976], ["Si", 0.8238, 0.1562, 0.999], ["C", 0.1684, 0.6696, 0.0106], ["C", 0.3333, 0.003, 0.0108], ["C", 0.1681, 0.1698, 0.0116], ["C", 0.3301, 0.5039, 0.0105], ["C", 0.504, 0.8371, 0.0131], ["C", 0.5002, 0.3375, 0.0105], ["C", 0.6664, 0.6656, 0.0115], ["C", 0.8377, 0.0001, 0.0122], ["C", 0.6681, 0.1705, 0.0125], ["C", 0.8332, 0.5014, 0.0103], ["C", 0.0023, 0.8336, 0.0107], ["C", 0.9929, 0.329, 0.0102], ["Si", 0.1658, 0.6662, 0.0454], ["Si", 0.3319, 0.0006, 0.0466], ["Si", 0.1675, 0.1678, 0.046], ["Si", 0.3317, 0.4999, 0.0455], ["Si", 0.4997, 0.8327, 0.0481], ["Si", 0.4997, 0.3345, 0.0455], ["Si", 0.667, 0.6652, 0.0468], ["Si", 0.8357, 0.0011, 0.0472], ["Si", 0.6683, 0.1692, 0.0473], ["Si", 0.8338, 0.5008, 0.0453], ["Si", 0.0006, 0.8324, 0.0455], ["Si", 0.9989, 0.3331, 0.0454], ["C", 0.1667, 0.5, 0.0578], ["C", 0.3333, 0.8333, 0.0578], ["C", 0.1667, 1.0, 0.0578], ["C", 0.3333, 0.3333, 0.0578], ["C", 0.5, 0.6667, 0.0578], ["C", 0.5, 0.1667, 0.0578], ["C", 0.6667, 0.5, 0.0578], ["C", 0.8333, 0.8333, 0.0578], ["C", 0.6667, 1.0, 0.0578], ["C", 0.8333, 0.3333, 0.0578], ["C", 0.0, 0.6667, 0.0578], ["C", 0.0, 0.1667, 0.0578], ["Si", 0.1667, 0.5, 0.0927], ["Si", 0.3333, 0.8333, 0.0927], ["Si", 0.1667, 1.0, 0.0927], ["Si", 0.3333, 0.3333, 0.0927], ["Si", 0.5, 0.6667, 0.0927], ["Si", 0.5, 0.1667, 0.0927], ["Si", 0.6667, 0.5, 0.0927], ["Si", 0.8333, 0.8333, 0.0927], ["Si", 0.6667, 1.0, 0.0927], ["Si", 0.8333, 0.3333, 0.0927], ["Si", 0.0, 0.6667, 0.0927], ["Si", 0.0, 0.1667, 0.0927], ["C", 0.1667, 0.6667, 0.1043], ["C", 0.3333, 0.0, 0.1043], ["C", 0.1667, 0.1667, 0.1043], ["C", 0.3333, 0.5, 0.1043], ["C", 0.5, 0.8333, 0.1043], ["C", 0.5, 0.3333, 0.1043], ["C", 0.6667, 0.6667, 0.1043], ["C", 0.8333, 0.0, 0.1043], ["C", 0.6667, 0.1667, 0.1043], ["C", 0.8333, 0.5, 0.1043], ["C", 0.0, 0.8333, 0.1043], ["C", 0.0, 0.3333, 0.1043], ["Si", 0.1667, 0.6667, 0.139], ["Si", 0.3333, 0.0, 0.139], ["Si", 0.1667, 0.1667, 0.139], ["Si", 0.3333, 0.5, 0.139], ["Si", 0.5, 0.8333, 0.139], ["Si", 0.5, 0.3333, 0.139], ["Si", 0.6667, 0.6667, 0.139], ["Si", 0.8333, 0.0, 0.139], ["Si", 0.6667, 0.1667, 0.139], ["Si", 0.8333, 0.5, 0.139], ["Si", 0.0, 0.8333, 0.139], ["Si", 0.0, 0.3333, 0.139], ["C", 1.0, 0.5, 0.1505], ["C", 0.1667, 0.8333, 0.1505], ["C", 0.0, 0.0, 0.1505], ["C", 0.1667, 0.3333, 0.1505], ["C", 0.3333, 0.6667, 0.1505], ["C", 0.3333, 0.1667, 0.1505], ["C", 0.5, 0.5, 0.1505], ["C", 0.6667, 0.8333, 0.1505], ["C", 0.5, 1.0, 0.1505], ["C", 0.6667, 0.3333, 0.1505], ["C", 0.8333, 0.6667, 0.1505], ["C", 0.8333, 0.1667, 0.1505], ["Si", 1.0, 0.5, 0.1854], ["Si", 0.1667, 0.8333, 0.1854], ["Si", 0.0, 0.0, 0.1854], ["Si", 0.1667, 0.3333, 0.1854], ["Si", 0.3333, 0.6667, 0.1854], ["Si", 0.3333, 0.1667, 0.1854], ["Si", 0.5, 0.5, 0.1854], ["Si", 0.6667, 0.8333, 0.1854], ["Si", 0.5, 1.0, 0.1854], ["Si", 0.6667, 0.3333, 0.1854], ["Si", 0.8333, 0.6667, 0.1854], ["Si", 0.8333, 0.1667, 0.1854], ["C", 0.1667, 0.6667, 0.197], ["C", 0.3333, 0.0, 0.197], ["C", 0.1667, 0.1667, 0.197], ["C", 0.3333, 0.5, 0.197], ["C", 0.5, 0.8333, 0.197], ["C", 0.5, 0.3333, 0.197], ["C", 0.6667, 0.6667, 0.197], ["C", 0.8333, 0.0, 0.197], ["C", 0.6667, 0.1667, 0.197], ["C", 0.8333, 0.5, 0.197], ["C", 0.0, 0.8333, 0.197], ["C", 0.0, 0.3333, 0.197], ["H", 0.1667, 0.6667, 0.2167], ["H", 0.3333, 0.0, 0.2167], ["H", 0.1667, 0.1667, 0.2167], ["H", 0.3333, 0.5, 0.2167], ["H", 0.5, 0.8333, 0.2167], ["H", 0.5, 0.3333, 0.2167], ["H", 0.6667, 0.6667, 0.2167], ["H", 0.8333, 0.0, 0.2167], ["H", 0.6667, 0.1667, 0.2167], ["H", 0.8333, 0.5, 0.2167], ["H", 0.0, 0.8333, 0.2167], ["H", 0.0, 0.3333, 0.2167], ["Ba", 0.5513, 0.092, 0.6228], ["Ba", 0.1826, 0.7351, 0.7722], ["O", 0.8733, 0.3281, 0.8481], ["O", 0.6831, 0.0033, 0.6536], ["O", 0.4987, 0.5243, 0.9691], ["Ba", 0.3778, 0.2967, 0.6308], ["O", 0.2476, 0.0716, 0.6604], ["O", 0.9546, 0.1043, 0.7782], ["Ba", 0.0246, 0.2985, 0.8824], ["Ba", 0.6366, 0.5136, 0.5712], ["O", 0.139, 0.8363, 0.5342], ["Ba", 0.8239, 0.5489, 0.6628], ["Ba", 0.845, 0.9837, 0.6166], ["O", 0.4624, 0.1377, 0.7186], ["O", 0.4913, 0.5167, 0.5355], ["O", 0.6584, 0.3088, 0.9691], ["Ba", 0.4587, 0.0489, 0.9487], ["O", 0.8267, 0.1536, 0.5339], ["Ba", 0.9236, 0.5713, 0.8204], ["Ba", 0.2003, 0.483, 0.6234], ["Ba", 0.8937, 0.6498, 0.7263], ["Ba", 0.2638, 0.9066, 0.6963], ["O", 0.8264, 0.675, 0.9683], ["O", 0.1312, 0.8779, 0.8925], ["Ba", 0.6412, 0.2688, 0.8686], ["Ba", 0.6711, 0.1821, 0.6859], ["O", 0.6181, 0.3066, 0.6504], ["Ba", 0.0266, 0.068, 0.6788], ["O", 0.6732, 0.3322, 0.5369], ["O", 0.1691, 0.7611, 0.8274], ["Ba", 0.7871, 0.8724, 0.9437], ["O", 0.7754, 0.694, 0.9119], ["O", 0.776, 0.1054, 0.9708], ["O", 0.0437, 0.908, 0.7099], ["Ba", 0.0153, 0.2733, 0.8147], ["O", 0.8211, 0.666, 0.5348], ["Ba", 0.4195, 0.3473, 0.6966], ["Ba", 0.1006, 0.8526, 0.6314], ["Ba", 0.9992, 0.3318, 0.7451], ["O", 0.1073, 0.8931, 0.5848], ["O", 0.3768, 0.7275, 0.9705], ["Ba", 0.2767, 0.8026, 0.868], ["O", 0.0923, 0.5182, 0.9092], ["O", 0.0074, 0.516, 0.5348], ["O", 0.3118, 0.3148, 0.9229], ["Ba", 0.6168, 0.7357, 0.669], ["O", 0.0875, 0.2062, 0.6179], ["O", 0.8657, 0.8142, 0.6489], ["O", 0.009, 0.0097, 0.97], ["O", 0.3621, 0.1636, 0.5361], ["Ba", 0.1263, 0.0587, 0.7493], ["Ba", 0.0204, 0.7015, 0.9317], ["O", 0.3224, 0.0463, 0.7772], ["O", 0.1881, 0.5525, 0.58], ["Ba", 0.6772, 0.9055, 0.5521], ["O", 0.0195, 0.4666, 0.7845], ["O", 0.1597, 0.2774, 0.7156], ["O", 0.9919, 0.1147, 0.9212], ["O", 0.669, 0.5733, 0.6976], ["O", 0.186, 0.852, 0.9679], ["Ba", 0.867, 0.2993, 0.9387], ["Ba", 0.2629, 0.1467, 0.8854], ["O", 0.493, 0.989, 0.5344], ["O", 0.1053, 0.1624, 0.8519], ["Ba", 0.8032, 0.8368, 0.792], ["Ba", 0.1526, 0.5147, 0.6913], ["Sc", 0.5396, 0.1585, 0.5575], ["O", 0.401, 0.0724, 0.8548], ["O", 0.3901, 0.4588, 0.5866], ["Ba", 0.2882, 0.5399, 0.9379], ["Ba", 0.2107, 0.1686, 0.5719], ["O", 0.0083, 0.5068, 0.9682], ["Sc", 0.1564, 0.1789, 0.946], ["O", 0.3803, 0.4953, 0.6593], ["O", 0.168, 0.3388, 0.5369], ["Sc", 0.3122, 0.5098, 0.5576], ["Ba", 0.9311, 0.3408, 0.5659], ["O", 0.1074, 0.6428, 0.6545], ["O", 0.3595, 0.6836, 0.5348], ["O", 0.1527, 0.3259, 0.9689], ["Ba", 0.896, 0.8514, 0.8749], ["O", 0.6183, 0.2153, 0.9135], ["O", 0.4638, 0.2042, 0.5875], ["Ba", 0.2745, 0.8082, 0.5671], ["O", 0.9622, 0.7752, 0.7697], ["O", 0.326, 0.1694, 0.9687], ["Ba", 0.2069, 0.0104, 0.821], ["O", 0.8844, 0.3866, 0.7049], ["Sc", 0.963, 0.8284, 0.5574], ["Ba", 0.545, 0.1618, 0.7594], ["O", 0.1668, 0.6806, 0.7259], ["O", 0.65, 0.0846, 0.5806], ["O", 0.9818, 0.9911, 0.5359], ["O", 0.7968, 0.7997, 0.5792], ["Ba", 0.5988, 0.4492, 0.9345], ["O", 0.8572, 0.7677, 0.8309]]}, "structure_after_r2scan": {"lattice_angstrom": [[9.228, 5.328, 0.0], [-9.228, 5.328, 0.0], [0.0, 0.0, 54.33]], "sites_fractional": [["Si", 0.0027, 0.5047, 0.5057], ["Si", 0.1615, 0.8341, 0.5048], ["Si", 0.9982, 0.9969, 0.5056], ["Si", 0.1641, 0.3315, 0.5062], ["Si", 0.3338, 0.6657, 0.505], ["Si", 0.3394, 0.1664, 0.5065], ["Si", 0.4956, 0.4996, 0.5055], ["Si", 0.6669, 0.8317, 0.4953], ["Si", 0.4971, 0.9994, 0.5042], ["Si", 0.669, 0.3344, 0.5063], ["Si", 0.8325, 0.6634, 0.5043], ["Si", 0.8325, 0.1685, 0.5042], ["C", 0.1695, 0.6701, 0.4934], ["C", 0.3317, 0.9989, 0.493], ["C", 0.1675, 0.1651, 0.495], ["C", 0.3302, 0.498, 0.4933], ["C", 0.4995, 0.8331, 0.4924], ["C", 0.5021, 0.3358, 0.4941], ["C", 0.6646, 0.6631, 0.4925], ["C", 0.8344, 0.0008, 0.4924], ["C", 0.6646, 0.1666, 0.4932], ["C", 0.8333, 0.4987, 0.4932], ["C", 0.9958, 0.8321, 0.4925], ["C", 0.0006, 0.3345, 0.4935], ["Si", 0.1669, 0.6668, 0.4586], ["Si", 0.3329, 0.0003, 0.4585], ["Si", 0.1674, 0.1663, 0.4592], ["Si", 0.3315, 0.4985, 0.4586], ["Si", 0.4985, 0.8333, 0.4572], ["Si", 0.5001, 0.3334, 0.459], ["Si", 0.6662, 0.6646, 0.4572], ["Si", 0.8348, 0.0012, 0.4572], ["Si", 0.6661, 0.1678, 0.4585], ["Si", 0.8335, 0.4993, 0.4586], ["Si", 0.9998, 0.8331, 0.4582], ["Si", 0.0005, 0.3343, 0.4587], ["C", 0.1667, 0.5, 0.4466], ["C", 0.3333, 0.8333, 0.4466], ["C", 0.1667, 1.0, 0.4466], ["C", 0.3333, 0.3333, 0.4466], ["C", 0.5, 0.6667, 0.4466], ["C", 0.5, 0.1667, 0.4466], ["C", 0.6667, 0.5, 0.4466], ["C", 0.8333, 0.8333, 0.4466], ["C", 0.6667, 1.0, 0.4466], ["C", 0.8333, 0.3333, 0.4466], ["C", 0.0, 0.6667, 0.4466], ["C", 0.0, 0.1667, 0.4466], ["Si", 0.1667, 0.5, 0.4117], ["Si", 0.3333, 0.8333, 0.4117], ["Si", 0.1667, 1.0, 0.4117], ["Si", 0.3333, 0.3333, 0.4117], ["Si", 0.5, 0.6667, 0.4117], ["Si", 0.5, 0.1667, 0.4117], ["Si", 0.6667, 0.5, 0.4117], ["Si", 0.8333, 0.8333, 0.4117], ["Si", 0.6667, 1.0, 0.4117], ["Si", 0.8333, 0.3333, 0.4117], ["Si", 0.0, 0.6667, 0.4117], ["Si", 0.0, 0.1667, 0.4117], ["C", 0.1667, 0.6667, 0.4001], ["C", 0.3333, 0.0, 0.4001], ["C", 0.1667, 0.1667, 0.4001], ["C", 0.3333, 0.5, 0.4001], ["C", 0.5, 0.8333, 0.4001], ["C", 0.5, 0.3333, 0.4001], ["C", 0.6667, 0.6667, 0.4001], ["C", 0.8333, 0.0, 0.4001], ["C", 0.6667, 0.1667, 0.4001], ["C", 0.8333, 0.5, 0.4001], ["C", 0.0, 0.8333, 0.4001], ["C", 0.0, 0.3333, 0.4001], ["Si", 0.1667, 0.6667, 0.3654], ["Si", 0.3333, 0.0, 0.3654], ["Si", 0.1667, 0.1667, 0.3654], ["Si", 0.3333, 0.5, 0.3654], ["Si", 0.5, 0.8333, 0.3654], ["Si", 0.5, 0.3333, 0.3654], ["Si", 0.6667, 0.6667, 0.3654], ["Si", 0.8333, 0.0, 0.3654], ["Si", 0.6667, 0.1667, 0.3654], ["Si", 0.8333, 0.5, 0.3654], ["Si", 0.0, 0.8333, 0.3654], ["Si", 0.0, 0.3333, 0.3654], ["C", 1.0, 0.5, 0.3539], ["C", 0.1667, 0.8333, 0.3539], ["C", 0.0, 0.0, 0.3539], ["C", 0.1667, 0.3333, 0.3539], ["C", 0.3333, 0.6667, 0.3539], ["C", 0.3333, 0.1667, 0.3539], ["C", 0.5, 0.5, 0.3539], ["C", 0.6667, 0.8333, 0.3539], ["C", 0.5, 1.0, 0.3539], ["C", 0.6667, 0.3333, 0.3539], ["C", 0.8333, 0.6667, 0.3539], ["C", 0.8333, 0.1667, 0.3539], ["Si", 1.0, 0.5, 0.319], ["Si", 0.1667, 0.8333, 0.319], ["Si", 0.0, 0.0, 0.319], ["Si", 0.1667, 0.3333, 0.319], ["Si", 0.3333, 0.6667, 0.319], ["Si", 0.3333, 0.1667, 0.319], ["Si", 0.5, 0.5, 0.319], ["Si", 0.6667, 0.8333, 0.319], ["Si", 0.5, 1.0, 0.319], ["Si", 0.6667, 0.3333, 0.319], ["Si", 0.8333, 0.6667, 0.319], ["Si", 0.8333, 0.1667, 0.319], ["C", 0.1667, 0.6667, 0.3074], ["C", 0.3333, 0.0, 0.3074], ["C", 0.1667, 0.1667, 0.3074], ["C", 0.3333, 0.5, 0.3074], ["C", 0.5, 0.8333, 0.3074], ["C", 0.5, 0.3333, 0.3074], ["C", 0.6667, 0.6667, 0.3074], ["C", 0.8333, 0.0, 0.3074], ["C", 0.6667, 0.1667, 0.3074], ["C", 0.8333, 0.5, 0.3074], ["C", 0.0, 0.8333, 0.3074], ["C", 0.0, 0.3333, 0.3074], ["H", 0.1667, 0.6667, 0.2877], ["H", 0.3333, 0.0, 0.2877], ["H", 0.1667, 0.1667, 0.2877], ["H", 0.3333, 0.5, 0.2877], ["H", 0.5, 0.8333, 0.2877], ["H", 0.5, 0.3333, 0.2877], ["H", 0.6667, 0.6667, 0.2877], ["H", 0.8333, 0.0, 0.2877], ["H", 0.6667, 0.1667, 0.2877], ["H", 0.8333, 0.5, 0.2877], ["H", 0.0, 0.8333, 0.2877], ["H", 0.0, 0.3333, 0.2877], ["Si", 0.0011, 0.5006, 0.9976], ["Si", 0.167, 0.8329, 0.9975], ["Si", 0.0052, 0.9994, 0.9994], ["Si", 0.1612, 0.3316, 0.9988], ["Si", 0.3377, 0.6769, 0.9987], ["Si", 0.3329, 0.1727, 0.9982], ["Si", 0.4959, 0.5032, 0.9978], ["Si", 0.669, 0.8337, 0.0077], ["Si", 0.5012, 0.0032, 0.0088], ["Si", 0.6661, 0.3347, 0.9983], ["Si", 0.835, 0.6675, 0.9979], ["Si", 0.8229, 0.1555, 0.999], ["C", 0.1678, 0.6683, 0.0106], ["C", 0.3329, 0.0025, 0.0109], ["C", 0.1672, 0.1685, 0.0113], ["C", 0.33, 0.5029, 0.0101], ["C", 0.5028, 0.8361, 0.0135], ["C", 0.5001, 0.3371, 0.0103], ["C", 0.6657, 0.6653, 0.0113], ["C", 0.837, 0.9995, 0.0121], ["C", 0.6673, 0.1698, 0.0125], ["C", 0.8336, 0.5006, 0.0102], ["C", 0.0016, 0.8326, 0.0108], ["C", 0.993, 0.3284, 0.0101], ["Si", 0.1655, 0.6657, 0.0453], ["Si", 0.332, 0.0007, 0.0467], ["Si", 0.1674, 0.1675, 0.0458], ["Si", 0.3314, 0.4995, 0.0453], ["Si", 0.4995, 0.8325, 0.0483], ["Si", 0.4995, 0.3344, 0.0453], ["Si", 0.6669, 0.6654, 0.0466], ["Si", 0.8355, 0.0007, 0.0471], ["Si", 0.668, 0.169, 0.0472], ["Si", 0.8339, 0.5006, 0.0452], ["Si", 0.0005, 0.8322, 0.0455], ["Si", 0.9987, 0.3327, 0.0453], ["C", 0.1667, 0.5, 0.0578], ["C", 0.3333, 0.8333, 0.0578], ["C", 0.1667, 1.0, 0.0578], ["C", 0.3333, 0.3333, 0.0578], ["C", 0.5, 0.6667, 0.0578], ["C", 0.5, 0.1667, 0.0578], ["C", 0.6667, 0.5, 0.0578], ["C", 0.8333, 0.8333, 0.0578], ["C", 0.6667, 1.0, 0.0578], ["C", 0.8333, 0.3333, 0.0578], ["C", 0.0, 0.6667, 0.0578], ["C", 0.0, 0.1667, 0.0578], ["Si", 0.1667, 0.5, 0.0927], ["Si", 0.3333, 0.8333, 0.0927], ["Si", 0.1667, 1.0, 0.0927], ["Si", 0.3333, 0.3333, 0.0927], ["Si", 0.5, 0.6667, 0.0927], ["Si", 0.5, 0.1667, 0.0927], ["Si", 0.6667, 0.5, 0.0927], ["Si", 0.8333, 0.8333, 0.0927], ["Si", 0.6667, 1.0, 0.0927], ["Si", 0.8333, 0.3333, 0.0927], ["Si", 0.0, 0.6667, 0.0927], ["Si", 0.0, 0.1667, 0.0927], ["C", 0.1667, 0.6667, 0.1043], ["C", 0.3333, 0.0, 0.1043], ["C", 0.1667, 0.1667, 0.1043], ["C", 0.3333, 0.5, 0.1043], ["C", 0.5, 0.8333, 0.1043], ["C", 0.5, 0.3333, 0.1043], ["C", 0.6667, 0.6667, 0.1043], ["C", 0.8333, 0.0, 0.1043], ["C", 0.6667, 0.1667, 0.1043], ["C", 0.8333, 0.5, 0.1043], ["C", 0.0, 0.8333, 0.1043], ["C", 0.0, 0.3333, 0.1043], ["Si", 0.1667, 0.6667, 0.139], ["Si", 0.3333, 0.0, 0.139], ["Si", 0.1667, 0.1667, 0.139], ["Si", 0.3333, 0.5, 0.139], ["Si", 0.5, 0.8333, 0.139], ["Si", 0.5, 0.3333, 0.139], ["Si", 0.6667, 0.6667, 0.139], ["Si", 0.8333, 0.0, 0.139], ["Si", 0.6667, 0.1667, 0.139], ["Si", 0.8333, 0.5, 0.139], ["Si", 0.0, 0.8333, 0.139], ["Si", 0.0, 0.3333, 0.139], ["C", 1.0, 0.5, 0.1505], ["C", 0.1667, 0.8333, 0.1505], ["C", 0.0, 0.0, 0.1505], ["C", 0.1667, 0.3333, 0.1505], ["C", 0.3333, 0.6667, 0.1505], ["C", 0.3333, 0.1667, 0.1505], ["C", 0.5, 0.5, 0.1505], ["C", 0.6667, 0.8333, 0.1505], ["C", 0.5, 1.0, 0.1505], ["C", 0.6667, 0.3333, 0.1505], ["C", 0.8333, 0.6667, 0.1505], ["C", 0.8333, 0.1667, 0.1505], ["Si", 1.0, 0.5, 0.1854], ["Si", 0.1667, 0.8333, 0.1854], ["Si", 0.0, 0.0, 0.1854], ["Si", 0.1667, 0.3333, 0.1854], ["Si", 0.3333, 0.6667, 0.1854], ["Si", 0.3333, 0.1667, 0.1854], ["Si", 0.5, 0.5, 0.1854], ["Si", 0.6667, 0.8333, 0.1854], ["Si", 0.5, 1.0, 0.1854], ["Si", 0.6667, 0.3333, 0.1854], ["Si", 0.8333, 0.6667, 0.1854], ["Si", 0.8333, 0.1667, 0.1854], ["C", 0.1667, 0.6667, 0.197], ["C", 0.3333, 0.0, 0.197], ["C", 0.1667, 0.1667, 0.197], ["C", 0.3333, 0.5, 0.197], ["C", 0.5, 0.8333, 0.197], ["C", 0.5, 0.3333, 0.197], ["C", 0.6667, 0.6667, 0.197], ["C", 0.8333, 0.0, 0.197], ["C", 0.6667, 0.1667, 0.197], ["C", 0.8333, 0.5, 0.197], ["C", 0.0, 0.8333, 0.197], ["C", 0.0, 0.3333, 0.197], ["H", 0.1667, 0.6667, 0.2167], ["H", 0.3333, 0.0, 0.2167], ["H", 0.1667, 0.1667, 0.2167], ["H", 0.3333, 0.5, 0.2167], ["H", 0.5, 0.8333, 0.2167], ["H", 0.5, 0.3333, 0.2167], ["H", 0.6667, 0.6667, 0.2167], ["H", 0.8333, 0.0, 0.2167], ["H", 0.6667, 0.1667, 0.2167], ["H", 0.8333, 0.5, 0.2167], ["H", 0.0, 0.8333, 0.2167], ["H", 0.0, 0.3333, 0.2167], ["Ba", 0.5785, 0.0551, 0.6213], ["Ba", 0.2011, 0.6831, 0.7739], ["O", 0.8965, 0.2782, 0.8488], ["O", 0.698, 0.948, 0.6537], ["O", 0.4992, 0.5223, 0.9686], ["Ba", 0.3856, 0.2444, 0.6311], ["O", 0.2665, 0.0239, 0.6612], ["O", 0.9689, 0.0504, 0.7779], ["Ba", 0.0736, 0.2854, 0.8848], ["Ba", 0.6404, 0.5067, 0.5699], ["O", 0.1392, 0.8395, 0.5342], ["Ba", 0.8493, 0.5033, 0.664], ["Ba", 0.8756, 0.9371, 0.6175], ["O", 0.4831, 0.0807, 0.7185], ["O", 0.4941, 0.5158, 0.5352], ["O", 0.6599, 0.3086, 0.969], ["Ba", 0.4602, 0.0396, 0.951], ["O", 0.8301, 0.153, 0.5334], ["Ba", 0.9425, 0.5194, 0.8219], ["Ba", 0.2253, 0.4528, 0.6228], ["Ba", 0.9154, 0.5899, 0.7271], ["Ba", 0.2805, 0.8472, 0.6959], ["O", 0.8253, 0.6715, 0.9685], ["O", 0.139, 0.8616, 0.8946], ["Ba", 0.6579, 0.2022, 0.869], ["Ba", 0.6904, 0.13, 0.6854], ["O", 0.6424, 0.2612, 0.6497], ["Ba", 0.0452, 0.0134, 0.68], ["O", 0.6721, 0.3275, 0.5368], ["O", 0.1873, 0.6982, 0.8286], ["Ba", 0.7756, 0.861, 0.9448], ["O", 0.7736, 0.6924, 0.9126], ["O", 0.7742, 0.1048, 0.9708], ["O", 0.0627, 0.8485, 0.7103], ["Ba", 0.0318, 0.2171, 0.8164], ["O", 0.8174, 0.6583, 0.534], ["Ba", 0.44, 0.2933, 0.6965], ["Ba", 0.1306, 0.8093, 0.6308], ["Ba", 0.0185, 0.2792, 0.7461], ["O", 0.079, 0.8548, 0.5861], ["O", 0.3819, 0.7319, 0.9707], ["Ba", 0.2602, 0.7429, 0.8729], ["O", 0.1154, 0.5227, 0.9065], ["O", 0.011, 0.5186, 0.5349], ["O", 0.2967, 0.3012, 0.921], ["Ba", 0.6358, 0.6836, 0.669], ["O", 0.1125, 0.1761, 0.6189], ["O", 0.891, 0.7603, 0.6484], ["O", 0.0048, 0.0035, 0.9698], ["O", 0.3649, 0.165, 0.5361], ["Ba", 0.1432, 0.0018, 0.7495], ["Ba", 0.0166, 0.6947, 0.9338], ["O", 0.3384, 0.9905, 0.7779], ["O", 0.1993, 0.5445, 0.5815], ["Ba", 0.6794, 0.9069, 0.5515], ["O", 0.0328, 0.4122, 0.786], ["O", 0.1791, 0.2197, 0.7163], ["O", 0.9791, 0.1137, 0.9226], ["O", 0.6894, 0.5224, 0.6983], ["O", 0.1858, 0.8503, 0.9683], ["Ba", 0.8686, 0.292, 0.9383], ["Ba", 0.3045, 0.1207, 0.887], ["O", 0.4911, 0.984, 0.5343], ["O", 0.1324, 0.1246, 0.8545], ["Ba", 0.8275, 0.7882, 0.7921], ["Ba", 0.1738, 0.4584, 0.6916], ["Sc", 0.536, 0.148, 0.5574], ["O", 0.4158, 0.0172, 0.8565], ["O", 0.3881, 0.4302, 0.5854], ["Ba", 0.2916, 0.536, 0.9394], ["Ba", 0.2047, 0.1495, 0.5718], ["O", 0.01, 0.5028, 0.968], ["Sc", 0.1502, 0.1703, 0.9461], ["O", 0.3967, 0.4471, 0.661], ["O", 0.1678, 0.3354, 0.5367], ["Sc", 0.3167, 0.5012, 0.5572], ["Ba", 0.9339, 0.3376, 0.5653], ["O", 0.1328, 0.6027, 0.6564], ["O", 0.3572, 0.677, 0.5348], ["O", 0.1513, 0.3214, 0.9687], ["Ba", 0.9158, 0.8449, 0.8746], ["O", 0.6028, 0.1934, 0.9142], ["O", 0.4279, 0.13, 0.5885], ["Ba", 0.2661, 0.7958, 0.5666], ["O", 0.9801, 0.719, 0.77], ["O", 0.3258, 0.1677, 0.9683], ["Ba", 0.2173, 0.9485, 0.8231], ["O", 0.9038, 0.3306, 0.706], ["Sc", 0.9568, 0.8171, 0.5563], ["Ba", 0.5599, 0.1084, 0.7594], ["O", 0.1912, 0.624, 0.7271], ["O", 0.6701, 0.0992, 0.5788], ["O", 0.9773, 0.9853, 0.5357], ["O", 0.7842, 0.7865, 0.5776], ["Ba", 0.5914, 0.4359, 0.9345], ["O", 0.9095, 0.7506, 0.8311]]}, "definitions": "The barrier for holes is the channel's valence edge less the insulator's, and that for electrons is the insulator's conduction edge less the channel's. By our own rule, the glass's valence edge passes over one filled level for every 20 anions, which in oxides usually puts it 0.2 to 0.7 eV under the highest, and with nitrogen can put it further. Its conduction edge passes over up to as many empty levels that are spread over fewer than ten atoms.", "run_times": ["r²SCAN and HSE06 on the channel's crystal (8 atoms): 8 s on 16 vCPUs (Intel Xeon).", "melt, quench and vibrations of the glass with PET-MAD, 6 runs (90 atoms): 1,716 to 1,867 s each on 4 vCPUs (AMD EPYC).", "r²SCAN relaxation of the glass in the DFT code, 6 runs (90 atoms): 319 to 1,133 s each on 16 vCPUs (AMD EPYC, Intel Xeon).", "levels of the glass in the DFT code, once with HSE06 and twice with dielectric-dependent PBE0, 6 runs (90 atoms): 397 to 1,389 s each on 16 vCPUs (AMD EPYC, Intel Xeon).", "melt and quench of the insulator on the channel with PET-MAD, 10 runs (264 atoms): 833 to 2,689 s each on 16 vCPUs (AMD EPYC, Intel Xeon).", "r²SCAN relaxation of the stack in the DFT code, 10 runs (360 atoms): 315 to 675 s each on 16 vCPUs (AMD EPYC, Intel Xeon)."]}